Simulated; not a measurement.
{"formula": "In3SeBr7", "space_group": "P3m1", "property": "Bader charges", "method": {"name": "r²SCAN+rVV10, with Bader's analysis of the density", "program": "our DFT code", "known_error": "In our tests on over 100 crystals, our DFT code's and VASP's mean charges of an element differed by 0.01 e in the median, and by about 0.3 e at most, in perchlorates, where our DFT code's match a calculation with all the electrons."}, "notes": ["A Bader charge is not an oxidation state: in a salt it's usually smaller, and in an alloy it also counts how the atoms share the space.", "Our own script averages the atoms' charges, and gives any maximum of the density on a bond between two like atoms of a non-metal or metalloid to those atoms.", "The remaining notes are on the crystal's structure and ground state.", "The gap of a halide in r²SCAN+rVV10 is typically 25 to 35% too narrow, by our tests."], "values": {"mean_charges_e": {"In": 1.45, "Se": -0.69, "Br": -0.52}, "mean_basin_volumes_Å3": {"In": 15.6, "Se": 32.5, "Br": 35.3}}, "structure": {"cell": {"a": 7.76, "c": 6.272}, "sites": [["In", "3d", 0.1585, 0.8415, 0], ["Se", "1a", 0, 0, 0.2465], ["Br", "1b", "1/3", "2/3", 0.746], ["Br", "3d", 0.4974, 0.5026, 0.2299], ["Br", "3d", 0.8348, 0.1652, 0.7393]], "relaxed_in": "r²SCAN+rVV10", "starting_structure": "a calculated one, made by putting other elements into a structure from the Materials Project or the Crystallography Open Database and relaxing it with the learned potential PET-OMat"}, "ground_state": {"method": "r²SCAN+rVV10", "program": "our DFT code", "energy_above_hull_meV_per_atom": 14, "magnetic_order": "none"}, "run_times": {"this_property": ["Our DFT code, r²SCAN+rVV10 single point with Bader charges (11 atoms, 150 k-points): 50 s on 4 vCPUs (Intel Xeon)."]}}